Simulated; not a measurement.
{"title": "HCl breaking the last Ge–Ge back bond of (*Ge)GeCl₃, on Ge(111), with one H on each top Ge atom", "sort": "cleavage of the last back bond", "process": "chemical etching, by neutral molecules or atoms in a vacuum, with no ions, light or solvent", "equation": "(*Ge)GeCl₃ + HCl(g) → *GeH + GeCl₄(g)", "notation": "A star marks an atom that is bound to the rest of the solid, a dot a dangling bond, and (g) one molecule or atom in the gas.", "surface": "Ge(111), with one H on each top Ge atom. In place of one H, a further Ge atom with Cl, Cl and Cl was bound to the surface.", "molecules": ["HCl, hydrogen chloride"], "series": [{"series": "A molecule breaks one of a surface atom's bonds (the proton's relay: none; the surface: Ge(111), with one H on each top Ge atom; the site: 1; the bond: to *Ge (a back bond); the atom's end groups: Cl₃; the atom's bonds to the solid: 1; the added atom: Ge)", "what_changes": "the etchant", "here": "HCl"}, {"series": "A molecule breaks one of a surface atom's bonds (the etchant: HCl; the proton's relay: none; the surface: Ge(111), with one H on each top Ge atom; the site: 1; the bond: to *Ge (a back bond); the atom's bonds to the solid: 1; the added atom: Ge)", "what_changes": "the atom's end groups", "here": "Cl₃"}, {"series": "A molecule breaks one of a surface atom's bonds (the etchant: HX; the proton's relay: none; the surface: Ge(111), with one H on each top Ge atom; the site: 1; the bond: to *Ge (a back bond); the atom's end groups: X₃; the atom's bonds to the solid: 1; the added atom: Ge)", "what_changes": "the halogen X", "here": "Cl"}], "method": {"slab": "The slab was cut from the bulk crystal, with 3 bilayers and an H-capped back. The lowest bilayer and its H are held. For this record DFT relaxed all but the 27 held atoms of the slab's 75 (Ge₅₅H₁₇Cl₃), in a periodic cell of 12.00 by 12.00 Å at 120° (1.25 nm²) that is 27.5 Å high. The cell's sides and the held atoms' places were set beforehand, with our DFT code, another plane-wave PAW code.", "dft": "Plane-wave PAW DFT in VASP 6.6.1, with a cutoff of 500 eV, a 2×2 mesh of k-points shifted from Γ by 0.5 and 0.5 of a step, Gaussian smearing of 0.01 eV and a dipole correction. Each gas is one molecule in a box, at the same cutoff. The PAW datasets are VASP's Cl_h, Ge_GW, Ge_d and H_GW, whose projectors are applied in real space on slabs. Of an element's two, the one with the d shell as valence is for its atoms in the bonds that the search named, those that leave, those bound to N, O or F before the step, and a gas's. Structures were converged on r²SCAN+rVV10's own forces, to 0.045 eV/Å unless a doubt says otherwise, by our optimiser, in which a learned potential only chooses the next point. Each energy is then a single point from a fresh start, with its total moment held at a whole number. Where a closed shell on a slab had orbitals that polarise easily, or a narrow gap, a start with opposed moments was tried too, and a triplet if that won, if the gap was narrow or, in r²SCAN+rVV10, if one atom had filled and empty levels close together. A molecule with a small gap was tried at other total moments. Other methods began from r²SCAN+rVV10's moments, and on a slab kept an open shell's total. The lowest state is given, and that search can miss a lower one. The values in HSE06-D3(BJ), rev-vdW-DF2 and RPBE are such single points on r²SCAN+rVV10's structures, and not those methods' own minima or saddles. RPBE has no dispersion term, so can put a state that dispersion binds, as it does a large adsorbed molecule, far too high. Short launches in RPBE start each run, seed its spins, and print the charges of r²SCAN+rVV10's orbitals, which they then hold still. Their energies and forces, of which VASP can warn, aren't used. HSE06's exact exchange is on VASP's coarser grid (PRECFOCK = Fast), which by an estimate puts about 1% of such cases off by 0.02 to 0.05 eV, or over 10% of a small value.", "search": "Paths were searched with the potential PET-MAD (PET-MAD-S 1.6, learned from r²SCAN without spin), with D3(BJ) added. From 1 choice of reacting atoms it relaxed 99 poses with the bonds half made, tried to climb from 5 of them to saddles, and drove the bonds from 10 other starts, and found 5 paths, repeats included. 2 of the lowest paths were then tried in DFT. The record gives one that runs downhill from the gas if there is one, and otherwise the lowest, preferring those without side reactions. Each saddle has a negative curvature in DFT, and was followed down on both sides. A lower path, or another reaction altogether, may exist. Any barrier between the gas and the path's start wasn't searched for in DFT. Beside those counts, a second search from 25 new starts, with another learned potential, offered DFT one further path. The lowest product was also sought by a second search, from new starts.", "clusters": "A value “on a cluster” is the slab's in HSE06-D3(BJ), plus the named method's less HSE06-D3(BJ)'s on H10Cl4Ge5, which is cut from each structure around the reacting atoms, with H on its 9 cut bonds. A gas is its own cluster. Those runs are PySCF's, all-electron and scalar-relativistic (X2C), with density fitting and no counterpoise correction. The functionals are in x2c-TZVPPall with added diffuse functions, and the VV10 and rVV10 terms are evaluated on densities that were converged without them. Whatever the cluster leaves out, such as most of a molecule's binding by dispersion, stays the hybrid's. As a test of the cut, the change from r²SCAN+rVV10 to HSE06-D3(BJ) in the barrier differs by 0.03 eV between cluster and slab, or 1% of that value. In six steps of deposition, ωB97M-V's values on a cluster lay a mean 0.07 eV (6%) from its values on the whole slab in our DFT code, mostly binding more, and 0.19 eV (25%) for one adsorption.", "zero_point_terms": "They are harmonic, from the vibrations of 10 atoms at and around the reacting bonds, with all the others held. DFT's are from central differences of 0.03 Å, which soften the turning of an X–H, so that a free H₂'s or HF's reads up to about 200i cm⁻¹. "}, "known_errors": ["Where 17 saddles from the same search were set against experiments, mostly for small molecules on silicon and metals, r²SCAN+rVV10's energy from the gas was off by 0.38 eV on average (70% of their mean size), and too low in 16. Against seven measured activation energies of eliminations from silanes, halodisilanes and germanes in the gas, r²SCAN+rVV10 with zero-point terms was off by 0.18 eV on average (8%), and missed our mark on the changes between like reactions (0.28 eV off, or about 100% of their mean size). On those molecules ωB97M-V (7%) and CCSD(T) (5%) met our marks. The highest step of one atom's removal didn't predict the measured activation energies of eight whole etches of Si and SiO₂, and missed our mark. Three of those, all by halogens or their atoms, had a stage for which no path to a stable product was found, and the other five were off by 0.8 eV on average (about 80%). These checks, and any counts of repeated searches, are from calculations in our DFT code, another code. The quickest 26 of 28 steps that were searched afresh in both codes had the same sort of outcome, though in one a search found only a part of the path. Their r²SCAN+rVV10 barriers and other energies differed by a mean 0.018 eV (under 2%), and by at most 0.05 eV but for two reaction energies (0.13 and 0.28 eV), whose searches probably found different products. The other 2 weren't compared.", "In a random 44 steps with a whole barrier, a harder search from another seed moved that by a mean 0.04 eV (3%), and lowered no highest saddle by over 0.05 eV, but in two it found only a barrier 0.3 or 0.5 eV (5 or 48%) higher. Of eight with a partial or stray path, it lowered one by 1.05 eV (75% of those barriers' mean). Of 11 with no barrier, it gave a saddle in one. ", "Energies are electronic ones, extrapolated to no smearing, with no zero-point, thermal or entropy terms and no spin–orbit coupling. They hold for this slab and coverage, and the slab's size wasn't varied for this case."], "reacting_bonds": {"mechanism_searched": "The reacting Ge atom gains Cl, and the Ge atom from which it parts gains H.", "site_and_mechanism": "directly", "bonds_to_form": ["Ge72–Cl76", "Ge46–H77"], "bonds_to_break": ["Cl76–H77", "Ge72–Ge46"]}, "outcome": "One saddle was found on the path.", "values": [{"quantity": "barrier", "definition": "The energy of the saddle less that of the path's start.", "eV": {"r²SCAN+rVV10": 2.22, "HSE06-D3(BJ)": 2.39, "rev-vdW-DF2": 2.1, "RPBE": 2.3, "ωB97M-V on a cluster": 2.58}, "agreement": "The slab's 3 methods with dispersion span 0.29 eV, or 13% of r²SCAN+rVV10's value.", "zero_point_term_to_add_eV": {"r²SCAN+rVV10": -0.07}}, {"quantity": "saddle's energy from the gas", "definition": "The energy of the saddle less that of the reactants apart. It's negative where the saddle lies below the gas's level.", "eV": {"r²SCAN+rVV10": 1.98, "HSE06-D3(BJ)": 2.12, "rev-vdW-DF2": 1.85, "RPBE": 2.34, "ωB97M-V on a cluster": 2.34}, "agreement": "The slab's 3 methods with dispersion agree on the sign, and span 0.27 eV, or 14% of r²SCAN+rVV10's value. RPBE, without dispersion, has the same sign as r²SCAN+rVV10.", "zero_point_term_to_add_eV": {"r²SCAN+rVV10": -0.04}}, {"quantity": "reverse barrier", "definition": "The energy of the saddle less that of the path's end.", "eV": {"r²SCAN+rVV10": 1.78, "HSE06-D3(BJ)": 1.78, "rev-vdW-DF2": 1.56, "RPBE": 2.28, "ωB97M-V on a cluster": 2.09}, "agreement": "The slab's 3 methods with dispersion span 0.22 eV, or 12% of r²SCAN+rVV10's value.", "zero_point_term_to_add_eV": {"r²SCAN+rVV10": -0.09}}, {"quantity": "largest rise", "definition": "Each method's own largest rise from one state to a later one, between the reactants and the products, among the states that it calculated. In r²SCAN+rVV10 it's from the path's start to the saddle.", "eV": {"r²SCAN+rVV10": 2.22, "HSE06-D3(BJ)": 2.39, "rev-vdW-DF2": 2.1, "RPBE": 2.34, "ωB97M-V on a cluster": 2.58}, "agreement": "The slab's 3 methods with dispersion span 0.29 eV, or 13% of r²SCAN+rVV10's value.", "zero_point_term_to_add_eV": {"r²SCAN+rVV10": -0.07}}, {"quantity": "adsorption energy", "definition": "The energy of the path's start less that of the reactants apart. It's negative where the gas binds, before it reacts. Only places near the reacting sites were searched.", "eV": {"r²SCAN+rVV10": -0.24, "HSE06-D3(BJ)": -0.27, "rev-vdW-DF2": -0.24, "RPBE": 0.04, "ωB97M-V on a cluster": -0.24}, "agreement": "The slab's 3 methods with dispersion agree on the sign, and span 0.03 eV, or 13% of r²SCAN+rVV10's value. RPBE, without dispersion, has the opposite sign to r²SCAN+rVV10.", "zero_point_term_to_add_eV": {"r²SCAN+rVV10": 0.03}}, {"quantity": "reaction energy", "definition": "The energy of the products apart less that of the reactants apart. It's negative where the step releases energy. The surface after was relaxed from this path's end, and may not be in its lowest form.", "eV": {"r²SCAN+rVV10": 0.4, "HSE06-D3(BJ)": 0.66, "rev-vdW-DF2": 0.51, "RPBE": -0.09, "ωB97M-V on a cluster": 0.53}, "agreement": "The slab's 3 methods with dispersion agree on the sign, and span 0.26 eV, or 65% of r²SCAN+rVV10's value. RPBE, without dispersion, has the opposite sign to r²SCAN+rVV10.", "zero_point_term_to_add_eV": {"r²SCAN+rVV10": 0.04}}, {"quantity": "reaction energy before anything leaves", "definition": "The energy of the path's end less that of the reactants apart.", "eV": {"r²SCAN+rVV10": 0.2, "HSE06-D3(BJ)": 0.34, "rev-vdW-DF2": 0.3, "RPBE": 0.06, "ωB97M-V on a cluster": 0.25}, "agreement": "The slab's 3 methods with dispersion agree on the sign, and span 0.14 eV, or 70% of r²SCAN+rVV10's value. RPBE, without dispersion, has the same sign as r²SCAN+rVV10.", "zero_point_term_to_add_eV": {"r²SCAN+rVV10": 0.05}}, {"quantity": "desorption energy of what leaves", "definition": "The energy of the products apart less that of the path's end. It includes the surface's relaxation afterwards, and no barrier to it was searched for.", "eV": {"r²SCAN+rVV10": 0.2, "HSE06-D3(BJ)": 0.32, "rev-vdW-DF2": 0.21, "RPBE": -0.15, "ωB97M-V on a cluster": 0.28}, "agreement": "The slab's 3 methods with dispersion agree on the sign, and span 0.12 eV, or 60% of r²SCAN+rVV10's value. RPBE, without dispersion, has the opposite sign to r²SCAN+rVV10.", "zero_point_term_to_add_eV": {"r²SCAN+rVV10": -0.01}}], "rate_constants": {"about": "log₁₀ of rates in s⁻¹ over one saddle at one site, by harmonic transition-state theory. Each takes its method's energies, and r²SCAN+rVV10's quantum vibrations of the atoms that the zero-point terms cover, with those under 50 cm⁻¹ raised to that. The spread is that of the methods with dispersion. It isn't the whole error, since tunnelling, other paths, anharmonic motion and the other atoms' entropy are left out. None is given where a barrier is too low for the theory, or from a molecule that the method binds by under 3kT. They haven't been checked against measurements, and aren't rates of growth or etching.", "tables": [{"of": "From the gas over the saddle. It's for a free site and an ideal gas at 1 Torr, and holds while adsorbed molecules mostly desorb again. None is given where they would mostly fill the site.", "rates": [{"celsius": 25, "log10_per_second": {"r²SCAN+rVV10": -30.2, "HSE06-D3(BJ)": -32.5, "rev-vdW-DF2": -28.1, "RPBE": -36.3, "ωB97M-V on a cluster": -36.2}, "spread_in_decades": 8.1}, {"celsius": 250, "log10_per_second": {"r²SCAN+rVV10": -16.1, "HSE06-D3(BJ)": -17.4, "rev-vdW-DF2": -14.9, "RPBE": -19.6, "ωB97M-V on a cluster": -19.5}, "spread_in_decades": 4.6}, {"celsius": 600, "log10_per_second": {"r²SCAN+rVV10": -8.4, "HSE06-D3(BJ)": -9.2, "rev-vdW-DF2": -7.7, "RPBE": -10.5, "ωB97M-V on a cluster": -10.5}, "spread_in_decades": 2.8}]}, {"of": "From the path's start over the saddle. The molecule can desorb instead, so this doesn't rank gases by how readily they react.", "rates": [{"celsius": 25, "log10_per_second": {"r²SCAN+rVV10": -24.7, "HSE06-D3(BJ)": -27.5, "rev-vdW-DF2": -22.6, "RPBE": null, "ωB97M-V on a cluster": -30.8}, "spread_in_decades": 8.2}, {"celsius": 250, "log10_per_second": {"r²SCAN+rVV10": -9.2, "HSE06-D3(BJ)": -10.8, "rev-vdW-DF2": -8.0, "RPBE": null, "ωB97M-V on a cluster": -12.6}, "spread_in_decades": 4.6}, {"celsius": 600, "log10_per_second": {"r²SCAN+rVV10": null, "HSE06-D3(BJ)": -1.9, "rev-vdW-DF2": null, "RPBE": null, "ωB97M-V on a cluster": null}}]}, {"of": "Backwards from the path's end over the saddle. The molecule can desorb instead, so this doesn't rank gases by how readily they react.", "rates": [{"celsius": 25, "log10_per_second": {"r²SCAN+rVV10": -15.6, "HSE06-D3(BJ)": -15.7, "rev-vdW-DF2": -11.9, "RPBE": null, "ωB97M-V on a cluster": -20.9}, "spread_in_decades": 9.0}, {"celsius": 250, "log10_per_second": {"r²SCAN+rVV10": -3.2, "HSE06-D3(BJ)": -3.2, "rev-vdW-DF2": -1.1, "RPBE": null, "ωB97M-V on a cluster": -6.2}, "spread_in_decades": 5.1}, {"celsius": 600, "log10_per_second": {"r²SCAN+rVV10": null, "HSE06-D3(BJ)": 3.4, "rev-vdW-DF2": null, "RPBE": null, "ωB97M-V on a cluster": 1.6}}]}]}, "notes": ["A separate search over sites and conformers found no product of this equation alone that lies more than 0.05 eV below this path's."], "states": {"about": "All of these are r²SCAN+rVV10's, unless a key names another method. An atom's number is its place in the cell, and a bonded neighbour is any atom within about 1.3 times the sum of the covalent radii, which at a saddle can be a mere contact. Energies count from the surface before the step, with any arriving gas far away. An imaginary wavenumber is from DFT's curvature along a direction that the optimiser's model gave, so its size is roughly a lower limit. Stiff vibrations are the harmonic ones above 1300 cm⁻¹, of the atoms around the reacting bonds alone. A slab's gap and edges are those of the whole thin slab at its k-points, surface states and underside included, so they aren't the material's own. Those points omit Γ, so they can overstate even the slab's gap, and serve only to compare states. Where a molecule has no bound empty level, its LUMO is a state of its box. The dipole is the whole cell's, and is positive where its positive end is on top. Bader's charges are left out where their basins were doubtful, and on a slab with covalent bonds between like atoms, where their signs can mislead. Hirshfeld's are on another scale, and are usually several times smaller. ", "in_order": [{"state": "the surface before the step", "is": "a minimum", "lengths_Å": {"Ge72–Ge46": 2.44}, "bonded_neighbours_Å": {"Ge46": "Ge72 2.44, Ge40 2.44, Ge39 2.45, Ge37 2.45", "Ge72": "Cl73 2.16, Cl74 2.16, Cl75 2.16, Ge46 2.44"}, "hirshfeld_charges_e": {"Ge46": 0.01, "Ge72": 0.29}, "gap_eV": {"r²SCAN+rVV10": 1.49, "HSE06-D3(BJ)": 1.82}, "band_edges_from_the_vacuum_eV": {"r²SCAN+rVV10": {"highest_filled": -5.34, "lowest_empty": -3.85}, "HSE06-D3(BJ)": {"highest_filled": -5.52, "lowest_empty": -3.7}}, "dipole_e_Å": -0.45}, {"state": "the arriving gas", "is": "a molecule of HCl", "lengths_Å": {"Cl76–H77": 1.28}, "stiff_vibrations_per_cm": [2979], "bonded_neighbours_Å": {"Cl76": "H77 1.28", "H77": "Cl76 1.28"}, "hirshfeld_charges_e": {"Cl76": -0.11, "H77": 0.11}, "homo_lumo_gap_eV": {"r²SCAN+rVV10": 7.79, "HSE06-D3(BJ)": 8.3}}, {"state": "the path's start", "is": "a minimum", "energy_eV": -0.24, "lengths_Å": {"Ge72–Cl76": 4.63, "Ge46–H77": 4.92, "Cl76–H77": 1.29, "Ge72–Ge46": 2.44}, "stiff_vibrations_per_cm": [2829], "bonded_neighbours_Å": {"Ge46": "Ge72 2.44, Ge40 2.45, Ge39 2.45, Ge37 2.45", "Ge72": "Cl73 2.16, Cl75 2.16, Cl74 2.18, Ge46 2.44", "Cl76": "H77 1.29", "H77": "Cl76 1.29"}, "hirshfeld_charges_e": {"Ge46": 0.01, "Ge72": 0.29, "Cl76": -0.09, "H77": 0.07}, "gap_eV": {"r²SCAN+rVV10": 1.49, "HSE06-D3(BJ)": 1.82}, "dipole_e_Å": -0.5}, {"state": "the saddle", "is": "a saddle", "energy_eV": 1.98, "lengths_Å": {"Ge72–Cl76": 2.65, "Ge46–H77": 1.92, "Cl76–H77": 1.83, "Ge72–Ge46": 2.97}, "angles_deg": {"H77–Cl76–Ge72": 40, "Ge46–Ge72–Cl76": 81, "Cl76–H77–Ge46": 154, "Ge72–Ge46–H77": 33}, "imaginary_wavenumber_per_cm": 900, "bonded_neighbours_Å": {"Ge46": "H77 1.92, Ge39 2.45, Ge37 2.46, Ge40 2.47, Ge72 2.97", "Ge72": "H77 1.71, Cl75 2.13, Cl74 2.13, Cl73 2.19, Cl76 2.65, Ge46 2.97", "Cl76": "Ge72 2.65", "H77": "Ge72 1.71, Ge46 1.92"}, "hirshfeld_charges_e": {"Ge46": 0.07, "Ge72": 0.35, "Cl76": -0.2, "H77": -0.02}, "gap_eV": {"r²SCAN+rVV10": 0.82, "HSE06-D3(BJ)": 1.22}, "dipole_e_Å": -0.61}, {"state": "the path's end", "is": "a minimum", "energy_eV": 0.2, "lengths_Å": {"Ge72–Cl76": 2.12, "Ge46–H77": 1.53, "Cl76–H77": 2.83, "Ge72–Ge46": 4.96}, "stiff_vibrations_per_cm": [2119], "bonded_neighbours_Å": {"Ge46": "H77 1.53, Ge40 2.43, Ge39 2.43, Ge37 2.44", "Ge72": "Cl75 2.11, Cl74 2.11, Cl76 2.12, Cl73 2.12", "Cl76": "Ge72 2.12", "H77": "Ge46 1.53"}, "hirshfeld_charges_e": {"Ge46": 0.04, "Ge72": 0.41, "Cl76": -0.07, "H77": -0.08}, "gap_eV": {"r²SCAN+rVV10": 1.29, "HSE06-D3(BJ)": 1.81}, "dipole_e_Å": 0.02}, {"state": "the surface after the step", "is": "a minimum", "lengths_Å": {"Ge46–H77": 1.54}, "stiff_vibrations_per_cm": [2035], "bonded_neighbours_Å": {"Ge46": "H77 1.54, Ge39 2.43, Ge40 2.44, Ge37 2.44", "H77": "Ge46 1.54"}, "hirshfeld_charges_e": {"Ge46": 0.05, "H77": -0.06}, "gap_eV": {"r²SCAN+rVV10": 1.48, "HSE06-D3(BJ)": 1.82}, "band_edges_from_the_vacuum_eV": {"r²SCAN+rVV10": {"highest_filled": -4.69, "lowest_empty": -3.2}, "HSE06-D3(BJ)": {"highest_filled": -4.87, "lowest_empty": -3.05}}, "dipole_e_Å": 0.0}, {"state": "the leaving gas", "is": "a molecule of GeCl₄", "lengths_Å": {"Ge72–Cl76": 2.11}, "bonded_neighbours_Å": {"Ge72": "Cl76 2.11, Cl75 2.11, Cl73 2.11, Cl74 2.11", "Cl76": "Ge72 2.11"}, "hirshfeld_charges_e": {"Ge72": 0.41, "Cl76": -0.1}, "homo_lumo_gap_eV": {"r²SCAN+rVV10": 5.28, "HSE06-D3(BJ)": 6.34}}]}, "structures": {"about": "Positions in Å of the reacting groups and the atoms that hold them, with the vacuum along +z. The minima and saddles are r²SCAN+rVV10's. The slab is periodic in its plane, so two bonded atoms may be printed a cell apart.", "the path's start": "Ge37 1.97 8.10 14.06; Ge39 4.00 4.57 14.07; Ge40 6.05 8.10 14.08; Ge46 4.01 6.92 14.74; Ge72 3.98 6.93 17.18; Cl73 2.31 5.89 18.07; Cl74 5.75 5.99 18.06; Cl75 3.96 8.91 18.05; Cl76 7.89 9.04 18.49; H77 7.03 8.09 18.45", "the saddle": "Ge37 1.96 8.10 14.13; Ge39 4.00 4.57 14.13; Ge40 6.06 8.11 14.12; Ge46 4.01 6.93 14.80; Ge72 3.75 6.77 17.76; Cl73 1.88 5.69 17.38; Cl74 4.80 5.26 18.84; Cl75 2.97 8.42 18.86; Cl76 6.04 8.10 17.61; H77 4.77 7.37 16.52", "the path's end": "Ge37 2.00 8.08 14.05; Ge39 4.00 4.61 14.04; Ge40 6.00 8.08 14.04; Ge46 4.00 6.92 14.80; Ge72 3.95 7.01 19.76; Cl73 2.44 6.14 18.55; Cl74 4.85 5.50 20.93; Cl75 3.07 8.48 21.00; Cl76 5.43 7.93 18.56; H77 4.01 6.92 16.34"}, "run_times": ["relaxations with the learned potential PET-MAD and D3(BJ) (75 atoms): 49 s on 8 vCPUs (AMD EPYC).", "search for the step's paths with the learned potential PET-MAD and D3(BJ) (77 atoms): 627 s on 16 vCPUs (AMD EPYC).", "starts for a second search with the learned potential PET-MAD and D3(BJ) (77 atoms): 177 s on 8 vCPUs (AMD EPYC).", "searches for saddles and their ends with a learned potential, and not DFT (77 atoms): 36 s on one shared H100.", "single points on a second search's paths with the learned potential PET-MAD and D3(BJ) (77 atoms): 32 s on 4 vCPUs (AMD EPYC).", "search for the lowest product with the learned potential PET-MAD and D3(BJ) (77 atoms): 121 s on 16 vCPUs (AMD EPYC).", "first guesses at the step's saddles with the learned potential PET-MAD and D3(BJ) (77 atoms): 174 s on 16 vCPUs (AMD EPYC).", "relaxations with a learned potential, and not DFT (72 atoms): 12 s on one shared H100.", "checks of the proposed structures with the learned potential PET-MAD and D3(BJ) (77 atoms): 26 s on 8 vCPUs (AMD EPYC).", "single points of a molecule or a capped cluster in HSE06-D3(BJ), ωB97M-V, r²SCAN+rVV10, in a triple-zeta basis, in PySCF, 4 runs (17 to 19 atoms): 170 to 234 s each on 16 vCPUs (Intel Xeon).", "single points of a molecule or a capped cluster in HSE06-D3(BJ), ωB97M-V, r²SCAN+rVV10, in a triple-zeta basis, in PySCF, 3 runs (2 to 14 atoms): 6 to 115 s each on 8 vCPUs (AMD EPYC, Intel Xeon)."]}